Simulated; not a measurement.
{"formula": "ZrNbPt4", "space_group": "C2/m", "property": "plasma frequency and Fermi velocity", "method": {"name": "r²SCAN", "program": "The DFT code and BoltzTraP2 26.3.1", "known_error": "In our tests on 28 metals, its plasma frequencies missed the measured ones by 13% in the median and were mostly too high, most of all in the magnets Fe and FeSn, at 1.7 and 2.6 times the measured."}, "notes": ["BoltzTraP2 interpolated the bands from 614 irreducible k-points. The sums over the Fermi surface are at 300 K, without spin–orbit coupling. The plasma frequency is Drude's, unscreened. All electrons are taken to have one mean free path λ, which isn't calculated. Correlations that make electrons heavier are left out."], "values": {"plasma_frequency_eV": 4.5, "rms_fermi_velocity_1e5_m_per_s": 6.6, "resistivity_times_mean_free_path_1e-16_ohm_m2": 16.9, "lowest_plasma_frequency_eV": 4.04, "highest_plasma_frequency_eV": 4.76, "resistivity_times_mean_free_path_along_best_axis_1e-16_ohm_m2": 15.1, "resistivity_times_mean_free_path_along_worst_axis_1e-16_ohm_m2": 21.1}, "structure": {"cell": {"a": 9.205, "b": 3.445, "c": 6.872, "beta": 111.84}, "sites": [["Zr", "2a", 0, 0, 0], ["Nb", "2c", 0, 0, 0.5], ["Pt", "4i", 0.3371, 0, 0.1799], ["Pt", "4i", 0.3406, 0, 0.6603]], "relaxed_in": "r²SCAN", "starting_structure": "a calculated one from the Alexandria database"}, "ground_state": {"method": "r²SCAN", "program": "dft", "energy_above_hull_meV_per_atom": 55, "magnetic_order": "none"}, "notes_on_the_results": {"notes": ["The plasma frequency is 4.76 eV along b, 4.67 at 9° from c and 4.04 at 9° from the normal to the bc plane, with a root mean square of 4.50. On their own k-mesh, these sums have 0.30 states per eV and atom at the Fermi level.", "The resistivity times λ is 15.1 × 10⁻¹⁶ Ω m² along b, 15.8 at 6° from c and 21.1 at 6° from the normal to the bc plane, with a harmonic mean of 16.9."]}, "run_times": {"this_property": ["r²SCAN single point with band energies (6 atoms, 480 k-points, bands at 209 k-points): 41 s on 4 vCPUs (Intel Xeon).", "r²SCAN single point with band energies, 2 runs (6 atoms, 480 k-points): 12 s (bands at 614 k-points) and 24 s (bands at 320 k-points) on 16 vCPUs (Intel Xeon).", "BoltzTraP2, band interpolation and Boltzmann transport, 2 runs (6 atoms, 3 bands): 8 s (209 irreducible k-points) and 9 s (614 irreducible k-points) on 4 vCPUs (Intel Xeon).", "Together these used 13 vCPU-minutes."]}}